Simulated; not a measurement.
{"formula": "Ca2SnS3", "space_group": "P-3m1", "property": "refractive index and optical absorption", "method": {"name": "r²SCAN by independent particles, moved to HSE06's gap, without excitons, local fields, phonons or spin–orbit coupling", "program": "dft", "known_error": "In our tests on 54 crystals with direct gaps over 1.2 eV, it missed the refractive index measured below the gap by 3% on average, while Abbe numbers were about a quarter too high, and absorption near the edge was often only half the measured."}, "notes": ["The onsets share the error of HSE06's gap. In our tests on 150 semiconductors to which it gave 1 to 4 eV, HSE06 missed the measured gap by 0.3 eV on average, and was up to about 1 eV too narrow in ionic ones.", "The remaining notes are on the crystal's structure and ground state.", "The gap in r²SCAN is typically 20 to 30% too narrow, by our tests."], "structure": {"cell": {"a": 4.057, "c": 10.046}, "sites": [["Ca", "2d", "1/3", "2/3", 0.3372], ["Sn", "1a", 0, 0, 0], ["S", "1b", 0, 0, 0.5], ["S", "2d", "1/3", "2/3", 0.8244]], "relaxed_in": "r²SCAN", "starting_structure": "a calculated one from the Open Quantum Materials Database"}, "values": {"refractive_index_at_long_wavelengths": 2.59, "electronic_permittivity": 6.73, "refractive_index_at_589_nm": 2.82, "refractive_index_at_589_nm_by_polarisation": {"across c": 2.8, "along c": 2.85}, "birefringence_at_long_wavelengths": 0.028, "birefringence_at_589_nm": 0.046, "abbe_number": null, "onset_of_direct_absorption_at_1_per_μm_eV": 2.68, "onset_above_band_gap_eV": 0.42, "onset_of_direct_absorption_at_10_per_μm_eV": 3.44, "direct_absorption_at_589_nm_per_μm": 0, "efficiency_of_an_ideal_solar_cell_0.5_μm_thick_by_direct_absorption_percent": 10.3}, "ground_state": {"method": "r²SCAN", "program": "dft", "energy_above_hull_meV_per_atom": 63, "magnetic_order": "none"}, "notes_on_the_results": {"notes": ["Every transition is moved up by 0.28 eV, which makes the least direct gap 2.27 eV, as in HSE06. That is also its band gap.", "The transition across r²SCAN's least direct gap, at A, is weak: its Kane energy 2|p|²/m is 0.88 eV, as a mean over polarisations (0.00 across c and 2.7 along c). The first transition at that point whose mean Kane energy is 1 eV or more lies 1.12 eV higher.", "Direct absorption that is under 1 per μm, but can still matter in a thick piece, begins at the least direct gap of 2.27 eV.", "Some polarisation reaches 1 per μm at 2.35 eV, and at 3.03 eV all of them do, a spread of 0.68 eV. By axis, it is first reached at 3.03 eV across c and 2.35 eV along c.", "Up to 9 eV, the mean ε₂, smoothed by 0.1 eV, has a peak of 16 at 4.8 eV.", "The mean index rises by 0.2084 from 656 to 486 nm, for an Abbe number of 8.7, which doesn't count, since the crystal absorbs at or near those wavelengths.", "Sunlight (AM1.5G) offers 9.5 mA/cm² above the band gap of 2.27 eV, of which a film 500 nm thick on a mirror, with no reflection at its front, absorbs 5.7. With only the radiative loss of a perfect absorber with that gap, a film's efficiency would be 10.3%.", "The remaining notes are on the crystal's structure and ground state.", "Another structure of this formula, one from Alexandria in space group Immm, lies 9 meV per atom below the crystal."]}, "run_times": {"this_property": ["HSE06 single point (6 atoms, 72 k-points): 8 s on 16 vCPUs (AMD EPYC).", "r²SCAN single point with independent-particle optics (6 atoms, 144 k-points, 63 bands, k·p interpolation between the k-points): 24 s on 4 vCPUs (AMD EPYC).", "r²SCAN single point with independent-particle optics (6 atoms, 144 k-points, 1 k-point for the optics, 21 empty bands): 7 s on 4 vCPUs (AMD EPYC).", "Together these used 4.2 vCPU-minutes."]}}